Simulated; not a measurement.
{"formula": "BiSBr", "space_group": "Pnma", "property": "relaxed structure and ground state", "method": {"name": "r²SCAN", "program": "VASP 6.6.1", "in_general": "The crystal is relaxed with density functional theory in VASP, a plane-wave PAW code, using r²SCAN, a meta-GGA functional, with spin. DFT starts from a learned potential's guess (PET-MAD or PET-OMat) where that lies near the starting structure, and from the starting structure too where the guess goes far. A few collinear magnetic orders are tried wherever a moment survives, and the relaxation keeps the starting symmetry unless such an order lowers it. All this is at 0 K, for perfectly ordered crystals, without zero-point energy, spin–orbit coupling, a Hubbard U or long-range dispersion forces. VASP gives the energies, forces and stresses, and our own optimiser moves the atoms and the cell, with the stress corrected for the finite cutoff.", "caveats": ["Spin–orbit coupling, which is left out, may narrow this gap. In our tests on 266 insulators with bismuth, pooled over methods from PBE and r²SCAN to hybrids and G₀W₀, it took 0.45 eV off the gap in the median, and up to 1.7."]}, "structure": {"cell": {"a": 8.365, "b": 4.08, "c": 10.147}, "sites": [["Bi", "4c", 0.1264, 0.25, 0.1317], ["S", "4c", 0.3336, 0.25, 0.4545], ["Br", "4c", 0.0168, 0.25, 0.6819]], "relaxed_in": "r²SCAN", "starting_structure": "a calculated one from the Materials Project", "before_relaxation": {"space_group": "Pnma", "cell": {"a": 8.39, "b": 4.085, "c": 10.011}, "sites": [["Bi", "4c", 0.128, 0.25, 0.1326], ["S", "4c", 0.3347, 0.25, 0.4524], ["Br", "4c", 0.0126, 0.25, 0.6789]]}}, "values": {"volume_Å3_per_atom": 28.86, "density_g_per_cm3": 6.16, "formation_energy_eV_per_atom": -0.639, "cohesive_energy_eV_per_atom": 2.81, "band_gap_eV": 2.35, "least_direct_gap_eV": 2.35, "magnetic_order": "none"}, "notes_on_the_results": {"notes": ["Relaxed BiSBr: space group Pnma, 12 atoms in the primitive cell, 28.86 Å³ per atom, 6.16 g/cm³", "Neighbours: Bi has 3 S (1 at 2.60 and 2 at 2.74 Å) and 2 Br at 3.03 Å. S has 3 Bi (1 at 2.60 and 2 at 2.74 Å). Br has 2 Bi at 3.03 Å (85° apart). The shortest Bi–Bi distance is 3.97 Å.", "The strongest bonds, judged by their lengths, form chains, and the shortest contact between those is S–Br at 3.51 Å.", "Formation energy: −0.639 eV per atom, from rhombohedral Bi (space group R-3m), orthorhombic S₈ (space group Fddd) and solid Br₂ (space group Cmce).", "Magnetism: no moments survive from a start with parallel spins.", "Band gap (r²SCAN): 2.35 eV, direct, at a point near k = (0.21, 0, 0.31). The valence bands are as high at a point near k = (0.35, 0, 0.11), to within 0.01 eV. Spin–orbit coupling, which is left out, may narrow this gap. In our tests on 266 insulators with bismuth, pooled over methods from PBE and r²SCAN to hybrids and G₀W₀, it took 0.45 eV off the gap in the median, and up to 1.7. Here k is in the reciprocal axes of the conventional cell."]}, "run_times": {"this_calculation": ["VASP, r²SCAN single point (12 atoms, 16 k-points, spin-polarised, light settings): 2.6 min on 4 vCPUs (AMD EPYC).", "The learned potential PET-OMat, finite-difference Hessian to precondition DFT's relaxation, 2 runs (12 atoms): 13 s each on 4 vCPUs (AMD EPYC).", "VASP, r²SCAN relaxation (12 atoms, 16 k-points, 3 steps): 5.6 min on 4 vCPUs (AMD EPYC).", "VASP, r²SCAN relaxation (12 atoms, 72 k-points, 3 steps): 4.0 min on 16 vCPUs (Intel Xeon).", "VASP, r²SCAN single point with band energies (12 atoms, 36 k-points, bands at 143 k-points): 7.2 min on 16 vCPUs (Intel Xeon).", "Together these used 3.5 vCPU-hours."]}}